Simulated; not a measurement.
{"formula": "Lu5Co4Ge10", "space_group": "P4/mbm", "property": "Bader charges", "method": {"name": "r²SCAN, with Bader's analysis of the density", "program": "our DFT code", "known_error": "In our tests on over 100 crystals, our DFT code's and VASP's mean charges of an element differed by 0.01 e in the median, and by about 0.3 e at most, in perchlorates, where our DFT code's match a calculation with all the electrons."}, "notes": ["Sites are numbered by element in the order of the structure's list, and are given only where an element's atoms differ by 0.05 e or more.", "A Bader charge is not an oxidation state: in a salt it's usually smaller, and in an alloy it also counts how the atoms share the space.", "Our own script averages the atoms' charges, and gives any maximum of the density on a bond between two like atoms of a non-metal or metalloid to those atoms.", "Electrons between the atoms, as in an electride, count as an atom's unless the density has a maximum there."], "structure": {"cell": {"a": 12.535, "c": 4.103}, "sites": [["Lu", "2a", 0, 0, 0], ["Lu", "4h", 0.1106, 0.6106, 0.5], ["Lu", "4h", 0.3234, 0.8234, 0.5], ["Co", "8i", 0.0253, 0.2446, 0], ["Ge", "4g", 0.4303, 0.9303, 0], ["Ge", "8i", 0.1554, 0.8002, 0], ["Ge", "8j", 0.0061, 0.165, 0.5]], "relaxed_in": "r²SCAN", "starting_structure": "a calculated one from the Materials Project"}, "values": {"mean_charges_e": {"Lu": 1.63, "Co": -0.55, "Ge": -0.59}, "charges_of_unlike_sites_e": {"Lu1": 1.63, "Lu2": 1.68, "Lu3": 1.58, "Ge1": -1.05, "Ge2": -0.56, "Ge3": -0.39}, "mean_basin_volumes_Å3": {"Lu": 14.5, "Co": 14.0, "Ge": 19.4}}, "ground_state": {"method": "r²SCAN", "program": "our DFT code", "energy_above_hull_meV_per_atom": 0, "magnetic_order": "none"}, "run_times": {"this_property": ["Our DFT code, r²SCAN single point with Bader charges (38 atoms, 144 k-points): 2.6 min on 16 vCPUs (Intel Xeon)."]}}